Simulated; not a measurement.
{"film": "Ir", "face": "Ir(111)", "precursor": "Ir(EtCp)(CO)2", "co_reactants": ["NH3"], "abbreviations": {"EtCpH": "1-ethylcyclopentadiene, C7H10", "EtCp": "ethylcyclopentadienyl, C7H9"}, "about": "A calculated cycle of thermal atomic layer deposition (ALD), in growth on one face of the film itself, so it says nothing of nucleation on another material. Its values are calculated, and use a measurement only where they say so. The precursor and the process may never have been tried, and volatility wasn't calculated. * marks an adsorbed species, (g) a gas and (s) a solid. Formulas show which atoms are joined, and no multiple bonds.", "caveat": "In rev-vdW-DF2's tests of this slab with Cl, CO and an adatom, a finer k-mesh than the energies' moved an energy of adsorption by up to 0.02 eV (1.0%), a wider cell (where the site was the same) by 0.05 eV (2.3%), and more held layers by 0.06 eV (2.9%), where the percentages are of those energies' mean size.", "series": ["Thermal ALD on Ir(111) with NH3, in which the metal's precursor changes", "Thermal ALD on Ir(111) from Ir(EtCp)(CO)2, in which the co-reactant changes", "Thermal ALD from Ir(EtCp)(CO)2 and NH3, in which the film or its face changes"], "conditions": "Ir(EtCp)(CO)2 at 10 Pa for 2 s, then NH3 at 100 Pa for 10 s, each followed by 5 s in vacuum.", "method": {"slab": "The slab was cut from the crystal at rev-vdW-DF2's lattice (a = 3.859 Å), and is 11.1 Å thick, with its lowest 67% of atoms held.", "dft": "Plane-wave PAW DFT in our DFT code. Each adsorbed fragment and each step was calculated alone on a slab about 11 to 14 Å wide. Learned potentials proposed poses and paths, and rev-vdW-DF2 gave the structures and the adsorbates' harmonic vibrations. r²SCAN+rVV10, optB88-vdW and RPBE are single points on those. optB88-vdW is close kin to rev-vdW-DF2, so their agreement shows little. RPBE has no dispersion, and can leave a molecule unbound on those structures, which acts as a false barrier to its landing, so its kinetics means little for bulky precursors.", "network": "The steps were listed by rule: the loss of each ligand, the scissions of small fragments, chosen transfers of H and of ligands, and the ways to volatile products. A step outside that list may be faster. A metal complex or silane that any of our cycles doses is taken only in the pose in which it lands, even where a step makes it on the face. Some have a form that is lower by 0.2 to about 2 eV, so such a step can be far too slow. A larger ligand breaks down only by the one or two routes that a rough search with the learned potential PET-MAD found easiest, and takes H in one order. That choice matters: for one Ru precursor, adding other cycles' carbon fragments cut the growth 7 to 600 times, and the precursor's own deposition thousands of times.", "rates": "Harmonic transition-state theory, on the adsorbates' own modes less a saddle's lowest, with those under 50 cm⁻¹ raised to that, and ideal gases with their full entropy. There's no tunnelling, and equivalent paths count once. Diffusion and a molecule's landing in its adsorbed state are assumed to have no barrier. An atom joins or leaves a solid, with no barrier, as a bare adatom. On a flat face a lone one usually lies well above the solid, so the last ligand may leave more easily at a real step or island. A metal atom can also do so with one of the face's O, as at a kink, and in a further run with one halogen. Either can give etching, which may or may not be real. Where DFT's layers of a compound film's own elements, or of Al or Zn, gather into islands, atoms also pass straight between those and the solids, which can speed etching as well as growth, though a step's values are a lone adatom's. Other atoms first have to leave theirs.", "simulation": "Our own mean-field rate equations, with 15 sites a nm² and nothing fitted to measurements, ran from the clean face for up to 100 cycles. Residues can go on building up for thousands, so even a growth that isn't marked as still changing may later fall, or stop. By-products never return, one with a metal, Si or B but no C or H leaves no faster than its vapour pressure in that functional allows (where it isn't also a reactant, and the calculated solids and 100 Pa of O2 can make it up; RPBE's is often many powers of ten above the others', and can give false etching), and the face keeps its structure. In a cycle, residues stay on top and block the face, and a solid that their chemical potentials favour is only noted. The precursor was also run by itself, on the steps that all its cycles on this face share, and once more with its metal's carbides, nitrides, oxides and phosphides free to grow and one atomic layer of the film within reach. Any carbon of its own can also become graphite, with no barrier, in a third such run, and in no other. In those three its own O, and its N except on a nitride, are crowded as its other fragments are. No other solid has a surface of its own, so the model can miss the growth of an oxide that ends a real window. The cycles ended sooner only where they repeated exactly, or were very slow to integrate. Any others are marked as still changing if their deposit varied by over 5% plus 0.005 atoms a nm² in the last 30, unless they swing. A swing's mean can depend on the time steps. Bare foreign adatoms that are under 1e-20 a site name no solid, unless the face also holds islands of them, or bare carbon chains.", "crowding": "A fragment's binding weakens as in DFT's layers of it, or of one with the same two or more atoms other than H, and steeply beyond the densest, which a small cell can make too sharp for a large ligand. Any other, and NH3, is raised by the layer's spreading pressure times its van der Waals footprint, and if it's volatile by at most its binding. Any attraction in DFT's layers is left out, unless single atoms gather into islands. A gas with a calculated vapour pressure counts as volatile above 1e-4 Pa, a sharp switch that can itself start or stop the growth. Only this cycle's own layers lend their curves, so another cycle on this face may crowd the same fragment differently. A molecule that may lie on top of the layer takes almost no room, so one that evaporates slowly can pile up past a layer. A metal complex's saddle is raised as its reactants are, and any other by the mean of its two sides. There are no hydrogen bonds between unlike species, so NH3 and H2O are hindered too much. In 5678 of our rev-vdW-DF2 calculations of a fragment or a saddle in a layer of another, made after this rule was chosen, the mean rise was 0.52 eV, and 0.80 eV by this rule, whose mean error was 0.50 eV (77% of the rises' mean size). 40% of those layers were of O, CO, Cl or F, and 75% on pure metals. A full layer can jam, since a step's products need their whole size in it, which can give a false lack of growth. Growth can be very sensitive to those sizes: making one residue 7% smaller cut one cycle's a hundredfold, and giving fragments that differ only in H their own sizes, in place of one, moved some onsets by over 200 K, in several functionals alike. The model also assumes that H crowds only H, that bare metal atoms crowd only each other, that a co-reactant's own O, N, halogen, Si, B, Al or Zn species crowd only each other (but for O beside a halide or oxide precursor), and that all the rest crowd each other. In DFT's layers those groups do crowd each other. The assumption stands in for a real layer's defects and for reactions on top of it, so the groups' amounts can add up to more than a real face holds. One further run has a single group. Where a layer was calculated in two cells, and its lone fragment binds more strongly in the wider one than in the narrower, that gain counts as part of the crowding here, also for the fragments that take its curve, and so isn't in the printed steps."}, "checks_against_measurements": ["This model missed our pass mark against published processes (70% of each outcome right, and temperatures within 50 K, better than guessing their median and 75% in order). So did an earlier version, whose cases guided its changes. It ran at its own doses, on flat faces, and is fitted to no case, but wasn't built blind to any. Growth counted, self-limited or not, at any temperature that the paper tried, unless one foreign solid stayed favoured. The figures are rev-vdW-DF2's. Its new cases are too few for a pass. Of 6 processes that grew the metal, it grew it in 3, but all of those are just old cases with one more dose. In 6 that grew an oxide or a nitride, it grew no metal, but nothing else either. For 7 precursors, its temperatures of decomposition were a mean 219 K from the published ones (42% of the absolute temperature; +162 K with its sign), or 120 K (23%; +40 K) if their carbon can become graphite, against 85 K for guessing their median. Many of the published ones are only upper bounds, and one is disputed. On the old cases, which are no test of the changes, it grew the metal in 19 of the 24 that did (RPBE in 4, and rev-vdW-DF2 in 2 if every adsorbate crowds every other), and wrongly in 3 of the 11 that didn't. It was off by 78 K (16%; +58 K) in 18 lowest reported temperatures of growth, against 47 K for guessing, and by 267 K (50%; +255 K) in 8 of decomposition, or 126 K (24%; +37 K) with graphite, against 86 K. Temperatures outside 50 to 650 °C count as those ends, and without graphite 9 of the 15 precursors didn't decompose below 650 °C. Most of the processes that grew the metal burn the ligands of Ru, Rh or Ir, and none confirms the model's growth from a chloride, or of a silicide or an aluminide.", "Against the tabulated enthalpies of 26 whole reactions of 12 precursors (halides, carbonyls and RuO₄), for each molecule of precursor, the mean absolute error was 1.57 eV (47% of the mean size) in rev-vdW-DF2, 1.59 (47%) in r²SCAN+rVV10, 1.94 (57%) in optB88-vdW and 1.76 (52%) in RPBE. Every one was too far uphill in every method, so the methods' spread doesn't show this error. VASP repeated three of them in all but RPBE, and was a further 0.05 to 0.36 eV uphill (2% to 13% of the error). In rev-vdW-DF2, 93 differences between them of over 0.3 eV (5.1 on average) were 15% off, and 95% had the right sign. So rev-vdW-DF2 missed our pass mark (0.5 eV and 15%). For 3 that burn two precursors' ligands, the mean absolute error was 5.53 eV (8.9% of the mean size) in rev-vdW-DF2, 4.46 (7.1%) in r²SCAN+rVV10, 5.67 (9.1%) in optB88-vdW and 4.88 (7.8%) in RPBE. So rev-vdW-DF2 missed our pass mark (the same).", "Against 15 barriers of small molecules on Ru, Rh, Ir and NiAl, derived from measurements (three are those of functionals that match molecular beams, one of them RPBE), the mean absolute error was 0.41 eV (46% of the mean size) in rev-vdW-DF2, 0.50 (55%) in r²SCAN+rVV10, 0.35 (39%) in optB88-vdW and 0.16 (18%) in RPBE. On average rev-vdW-DF2 put the 7 from the gas 0.56 eV (77%) too low, the 5 splittings on the surface 0.29 eV (31%) too low and the 3 recombinations 0.28 eV (22%) too high. In rev-vdW-DF2, 29 differences between them of over 0.2 eV (0.87 on average) were 58% off, and 86% had the right sign. So rev-vdW-DF2 missed our pass mark (0.2 eV and 25%, with differences under 50% off and 85% right in sign). RPBE met it. Trends between faces are barely tested. No measured case had a halogen, a precursor or a large ligand, or was on Mo or a silicide.", "Against 9 binding energies of H, O and small molecules on Ru, Rh and Ir, derived from measurements, the mean absolute error was 0.33 eV (29% of the mean size) in rev-vdW-DF2, 0.49 (43%) in r²SCAN+rVV10, 0.33 (29%) in optB88-vdW and 0.29 (25%) in RPBE. In rev-vdW-DF2, all of them were too strong. RPBE's error is mostly that of NH₃ and two alkanes, which it binds too weakly or not at all. In rev-vdW-DF2, 7 differences between them of over 0.2 eV (0.61 on average) were 25% off, and 100% had the right sign. So rev-vdW-DF2 missed our pass mark (0.2 eV and 25%, with differences under 50% off and 85% right in sign). Trends between faces are barely tested. No measured case had a halogen, a precursor or a large ligand, or was on Mo or a compound."], "this_network": {"fragments": 83, "steps": {"with a saddle": 117, "with no saddle on their lowest proposed path": 1, "with an estimated top": 2}, "layers": 17}, "how_steps_are_given": "Each functional's list is the reaction energy and the barrier (electronic, in eV), and log10 of the rate constant per second at 200, 300 and 400 °C. All are for the bare face, and count from reactants that lie apart, so crowding changes them. A rate is the constant times each reactant's coverage, and a landing's is for one site at its dose's pressure. The bonds and the prefactor are rev-vdW-DF2's, and the prefactor goes with the electronic barrier at 300 °C. The lists of fastest steps rank only scissions, chosen transfers and desorption, and not additions or most other reverse steps, which may be faster.", "cycle": {"simulation": "rev-vdW-DF2's at 400 °C", "outcome": "self-limited growth", "its last cycle's balance for each Ir atom, to two figures, without traces but with side reactions, which an endless supply of gas can make huge": "Ir(EtCp)(CO)2(g) + 1.6 NH3(g) → Ir(s) + 0.87 cyclo[C(CHCH3)CHCHCHCH](g) + 0.89 HCN(g) + 2 CO(g) + 2.9 H2(g) + 0.33 N2(g)", "route": "One closed route along that cycle's net flows, for one unit of Ir. Others run beside it, so its net reaction needn't be the balance. On balance this route takes up no NH3.", "net": {"reaction": "Ir(EtCp)(CO)2(g) → Ir(s) + cyclo[C(CHCH3)CHCHCHCH](g) + 2 CO(g) + 1/2 H2(g)", "electronic energy, and free energy at 200, 300 and 400 °C with each gas at 1 bar, in eV": {"rev-vdW-DF2": [2.37, 0.34, -0.03, -0.39], "r²SCAN+rVV10": [2.62, 0.59, 0.22, -0.14], "optB88-vdW": [2.28, 0.25, -0.11, -0.48], "RPBE": [2.29, 0.26, -0.11, -0.47]}, "agreement": "The functionals disagree on the sign at 300 °C, where they differ by up to 0.33 eV, or 281% of its mean size.", "by_other_methods": {"about": "Enthalpy at 298 K, partly from measurement. The gases and the solid's free atoms are in each method, in Gaussians, with rev-vdW-DF2's vibrations. The atoms condense by their elements' measured enthalpies of sublimation (CRC Handbook, 2000), and a compound forms from its elements in rev-vdW-DF2. It has no spin–orbit coupling, whose lowering of a heavy atom would put deposition further downhill. No rate or simulation uses it. Against the tabulated enthalpies of 12 reductions of gaseous halides and oxides by H₂, the mean absolute error was 0.46 eV (20% of the mean size) in ωB97M-V, 0.55 (23%) in ωB97M(2) and 0.35 (15%) in CCSD(T). So ωB97M-V missed our pass mark (0.5 eV and 15%). On the 26 reactions by which the slabs' methods were checked, the mean absolute error was 0.72 eV (21% of the mean size) in ωB97M-V, 0.85 (25%) in ωB97M(2) and 0.32 (9.4%) in CCSD(T). On the 3 that burn ligands, the mean absolute error was 1.68 eV (2.7% of the mean size) in ωB97M-V, 1.68 (2.7%) in ωB97M(2) and 0.32 (2.1%) in CCSD(T) (on the 1 that gave a value). No scored case had Rh or Ir.", "enthalpy_at_25_°C_eV": {"CCSD(T)": 2.09, "ωB97M-V": 1.91, "ωB97M(2)": 2.76}}}, "doses": [{"dose": "Ir(EtCp)(CO)2", "sum": "Ir(EtCp)(CO)2(g) → Ir(s) + cyclo[C(CHCH3)CHCHCHCH](g) + 2 CO(g) + 1/2 H2(g)", "steps": [{"step": "Ir(EtCp)(CO)2(g) → Ir(EtCp)(CO)2*", "rev-vdW-DF2": [-3.63, 0.0, 3.6, 3.6, 3.6], "r²SCAN+rVV10": [-4.21, 0.0, 3.6, 3.6, 3.6], "optB88-vdW": [-3.58, 0.0, 3.6, 3.6, 3.6], "RPBE": [-1.08, 0.0, 3.6, 3.6, 3.6]}, {"step": "Ir(EtCp)(CO)2* → Ir(EtCp)(CO)* + CO*", "rev-vdW-DF2": [-0.57, 0.19, 10.5, 10.9, 11.3], "r²SCAN+rVV10": [-0.64, 0.17, 10.7, 11.2, 11.4], "optB88-vdW": [-0.61, 0.15, 11.0, 11.3, 11.6], "RPBE": [-1.18, 0.0, 13.0, 13.1, 13.1], "bonds_at_the_saddle": "Ir–C 2.38 Å", "log10_prefactor": 12.6}, {"step": "Ir(EtCp)(CO)* → Ir(EtCp)* + CO*", "rev-vdW-DF2": [-0.27, 0.07, 12.0, 12.1, 12.2], "r²SCAN+rVV10": [-0.31, 0.04, 12.3, 12.3, 12.4], "optB88-vdW": [-0.29, 0.05, 12.1, 12.2, 12.3], "RPBE": [-0.48, 0.05, 12.2, 12.3, 12.3], "bonds_at_the_saddle": "Ir–C 2.48 Å", "log10_prefactor": 12.7}, {"step": "Ir(EtCp)* → Ir(cyclo[C(CHCH3)CHCHCHCH])* + H*", "rev-vdW-DF2": [0.16, 0.78, 5.8, 7.0, 7.9], "r²SCAN+rVV10": [0.04, 0.83, 5.3, 6.6, 7.5], "optB88-vdW": [0.23, 0.81, 5.5, 6.8, 7.7], "RPBE": [0.61, 0.95, 4.0, 5.5, 6.6], "bonds_at_the_saddle": "C–H 1.87 Å", "log10_prefactor": 13.9}, {"step": "Ir(cyclo[C(CHCH3)CHCHCHCH])* → Ir* + cyclo[C(CHCH3)CHCHCHCH]*", "rev-vdW-DF2": [-0.03, 0.7, 2.7, 4.2], "r²SCAN+rVV10": [-0.05, 1.29, -0.6, 1.7, 3.3], "optB88-vdW": [0.04, 0.7, 2.7, 4.2], "RPBE": [0.49, -5.0, -2.0, 0.2], "bonds_at_the_saddle": "Ir–C 2.68 Å", "log10_prefactor": 13.0}, {"step": "cyclo[C(CHCH3)CHCHCHCH]* → cyclo[C(CHCH3)CHCHCHCH](g)", "rev-vdW-DF2": [3.68, 3.68, -19.0, -12.3, -7.5], "r²SCAN+rVV10": [4.26, 4.26, -25.1, -17.3, -11.8], "optB88-vdW": [3.48, 3.48, -16.8, -10.5, -6.0], "RPBE": [1.67, 1.67, 2.4, 5.4, 7.5], "log10_prefactor": 20.1}, {"step": "CO* → CO(g)", "times": "2", "rev-vdW-DF2": [2.18, 2.18, -6.5, -2.7, 0.0], "r²SCAN+rVV10": [2.43, 2.43, -9.2, -4.8, -1.8], "optB88-vdW": [2.13, 2.13, -6.0, -2.3, 0.4], "RPBE": [1.8, 1.8, -2.5, 0.7, 2.9], "log10_prefactor": 16.5}, {"step": "2 H* → H2*", "times": "1/2", "rev-vdW-DF2": [0.96, 1.01, 4.0, 6.0, 7.3], "r²SCAN+rVV10": [1.18, 1.19, 2.2, 4.4, 6.0], "optB88-vdW": [0.88, 0.95, 4.7, 6.5, 7.8], "RPBE": [0.77, 0.93, 4.9, 6.7, 7.9], "bonds_at_the_saddle": "H–H 0.76 Å", "log10_prefactor": 14.9}, {"step": "H2* → H2(g)", "times": "1/2", "rev-vdW-DF2": [0.05, 0.05, 11.1, 11.0, 11.0], "r²SCAN+rVV10": [0.06, 0.06, 11.0, 10.9, 10.9], "optB88-vdW": [0.06, 0.06, 11.0, 10.9, 10.9], "RPBE": [-0.02, 0.0, 11.8, 11.6, 11.5], "log10_prefactor": 11.4}, {"step": "Ir* → Ir(s)", "reaction_energy_eV": {"rev-vdW-DF2": -1.83, "r²SCAN+rVV10": -1.93, "optB88-vdW": -1.73, "RPBE": -1.72}}]}]}, "competing_reactions": {"fastest_steps_of_each_reactant_and_ligand": {"Ir(EtCp)(CO)2*": [{"step": "Ir(EtCp)(CO)2* → Ir(EtCp)(CO)* + CO*", "values": "as above"}, {"step": "Ir(EtCp)(CO)2* → Ir(CO)2* + (EtCp)*", "rev-vdW-DF2": [-0.22, 0.39, 9.1, 9.9, 10.4], "r²SCAN+rVV10": [-0.24, 0.41, 9.0, 9.7, 10.2], "optB88-vdW": [-0.21, 0.43, 8.7, 9.5, 10.0], "RPBE": [-0.48, 0.29, 10.2, 10.7, 11.1], "bonds_at_the_saddle": "Ir–C 2.39 Å", "log10_prefactor": 13.3}, {"step": "Ir(EtCp)(CO)2* → Ir(cyclo[C(CHCH3)CHCHCHCH])(CO)2* + H*", "rev-vdW-DF2": [-0.65, 0.57, 8.7, 9.5, 10.0], "r²SCAN+rVV10": [-0.85, 0.61, 8.2, 9.1, 9.7], "optB88-vdW": [-0.53, 0.59, 8.5, 9.3, 9.9], "RPBE": [-0.44, 0.62, 8.2, 9.0, 9.7], "bonds_at_the_saddle": "C–H 1.59 Å", "log10_prefactor": 14.5}, {"step": "Ir(EtCp)(CO)2* → Ir(EtCp)(CO)2(g)", "rev-vdW-DF2": [3.63, 3.63, -19.4, -12.6, -7.9], "r²SCAN+rVV10": [4.21, 4.21, -25.5, -17.7, -12.2], "optB88-vdW": [3.58, 3.58, -18.7, -12.1, -7.4], "RPBE": [1.08, 1.08, 7.8, 9.8, 11.2], "log10_prefactor": 19.4}], "NH3*": [{"step": "NH3* → NH3(g)", "rev-vdW-DF2": [1.3, 1.3, 2.8, 4.9, 6.5], "r²SCAN+rVV10": [1.48, 1.48, 0.9, 3.4, 5.2], "optB88-vdW": [1.28, 1.28, 3.1, 5.2, 6.7], "RPBE": [0.74, 0.74, 8.8, 9.9, 10.7], "log10_prefactor": 16.4}, {"step": "NH3* + O* → NH2* + OH*", "rev-vdW-DF2": [0.56, 1.03, 2.9, 4.5, 5.7], "r²SCAN+rVV10": [0.54, 1.13, 1.8, 3.6, 4.9], "optB88-vdW": [0.59, 1.02, 3.0, 4.6, 5.8], "RPBE": [0.64, 0.96, 3.6, 5.1, 6.2], "bonds_at_the_saddle": "N–H 1.41 Å, H–O 1.12 Å", "log10_prefactor": 13.6}, {"step": "NH3* + NH* → 2 NH2*", "rev-vdW-DF2": [0.52, 1.02, 2.5, 4.2, 5.4], "r²SCAN+rVV10": [0.5, 1.08, 2.0, 3.7, 5.0], "optB88-vdW": [0.53, 1.02, 2.5, 4.2, 5.4], "RPBE": [0.59, 1.04, 2.4, 4.1, 5.3], "bonds_at_the_saddle": "N–H 1.23 Å, H–N 1.35 Å", "log10_prefactor": 13.2}, {"step": "NH3* → NH2* + H*", "rev-vdW-DF2": [0.3, 1.32, 0.7, 2.7, 4.2], "r²SCAN+rVV10": [0.25, 1.41, -0.3, 2.0, 3.6], "optB88-vdW": [0.33, 1.33, 0.5, 2.6, 4.1], "RPBE": [0.44, 1.38, 0.0, 2.2, 3.8], "bonds_at_the_saddle": "N–H 1.66 Å", "log10_prefactor": 14.3}], "(EtCp)*": [{"step": "(EtCp)* → cyclo[C(CHCH3)CHCHCHCH]* + H*", "rev-vdW-DF2": [-0.56, 0.42, 9.7, 10.3, 10.8], "r²SCAN+rVV10": [-0.69, 0.35, 10.5, 10.9, 11.3], "optB88-vdW": [-0.5, 0.51, 8.7, 9.5, 10.0], "RPBE": [-0.36, 0.56, 8.2, 9.0, 9.7], "bonds_at_the_saddle": "C–H 1.39 Å", "log10_prefactor": 14.0}], "CO*": [{"step": "CO* → CO(g)", "values": "as above"}, {"step": "CO* → C* + O*", "rev-vdW-DF2": [1.25, 3.12, -20.5, -14.8, -10.8], "r²SCAN+rVV10": [1.18, 3.24, -21.8, -15.9, -11.8], "optB88-vdW": [1.36, 3.23, -21.7, -15.8, -11.7], "RPBE": [1.66, 3.49, -24.5, -18.1, -13.6], "bonds_at_the_saddle": "C–O 1.82 Å", "log10_prefactor": 12.6}]}, "the_precursor_alone": {"about": "One dose and purge of the precursor on the clean face at 400 °C, in rev-vdW-DF2's simulation.", "gases_given_off_less_taken_up_per_nm2": {"CO(g)": 47, "Ir(EtCp)(CO)2(g)": -23, "cyclo[C(CHCH3)CHCHCHCH](g)": 20, "H2(g)": 19, "C2H2(g)": 0.14}, "left_on_each_nm2": {"CCHCHCCHC*": 2.3, "CCHCHC(C)CHC*": 1.0}, "one_of_its_routes": "Ir(EtCp)(CO)2(g) → Ir(s) + cyclo[C(CHCH3)CHCHCHCH](g) + 2 CO(g) + 1/2 H2(g)", "steps": [{"step": "Ir(EtCp)(CO)2(g) → Ir(EtCp)(CO)2*", "values": "as above"}, {"step": "Ir(EtCp)(CO)2* → Ir(EtCp)(CO)* + CO*", "values": "as above"}, {"step": "Ir(EtCp)(CO)* → Ir(EtCp)* + CO*", "values": "as above"}, {"step": "Ir(EtCp)* → Ir(cyclo[C(CHCH3)CHCHCHCH])* + H*", "values": "as above"}, {"step": "Ir(cyclo[C(CHCH3)CHCHCHCH])* → Ir* + cyclo[C(CHCH3)CHCHCHCH]*", "values": "as above"}, {"step": "cyclo[C(CHCH3)CHCHCHCH]* → cyclo[C(CHCH3)CHCHCHCH](g)", "values": "as above"}, {"step": "CO* → CO(g)", "times": "2", "values": "as above"}, {"step": "2 H* → H2*", "times": "1/2", "values": "as above"}, {"step": "H2* → H2(g)", "times": "1/2", "values": "as above"}, {"step": "Ir* → Ir(s)", "values": "as above"}]}, "by_thermodynamics": {"about": "Each reactant's most favourable overall reaction by itself or with the film, whatever its rate, among the calculated solids and this network's gases, by rev-vdW-DF2's free energy at 300 °C.", "Ir(EtCp)(CO)2": {"reaction": "Ir(EtCp)(CO)2(g) → Ir(s) + 23/4 C(s) + CO2(g) + 9/4 CH4(g)", "electronic energy, and free energy at 200, 300 and 400 °C with each gas at 1 bar, in eV": {"rev-vdW-DF2": [-3.76, -4.97, -5.19, -5.4], "r²SCAN+rVV10": [-3.87, -5.07, -5.3, -5.51], "optB88-vdW": [-3.78, -4.99, -5.21, -5.42], "RPBE": [-2.79, -4.0, -4.22, -4.43]}, "agreement": "The functionals agree on the sign at 300 °C, where they differ by up to 1.08 eV, or 22% of its mean size."}, "NH3": {"reaction": "NH3(g) → 3/2 H2(g) + 1/2 N2(g)", "electronic energy, and free energy at 200, 300 and 400 °C with each gas at 1 bar, in eV": {"rev-vdW-DF2": [0.84, -0.01, -0.12, -0.24], "r²SCAN+rVV10": [0.99, 0.14, 0.03, -0.09], "optB88-vdW": [0.77, -0.08, -0.19, -0.31], "RPBE": [0.8, -0.05, -0.16, -0.28]}, "agreement": "The functionals disagree on the sign at 300 °C, where they differ by up to 0.22 eV, or 176% of its mean size."}}, "decomposition_in_the_gas": {"method": "Single points in Gaussian bases in our DFT code, on PBE0-D3(BJ) structures, for the single steps that a search with the learned potential OrbMol-v2 found likeliest. Saddles have transition-state theory's rates, and bonds that break without one a ceiling, from rejoining at every collision. The rates are for 10 Pa of the vapour in 100 Pa of N2, and are forward ones alone, so less is lost where the products rejoin. Surfaces, chains and routes of several steps aren't counted, and can be far faster. Against 5 measured rates of silanes' and aluminium alkyls' eliminations at high pressure, the rates were off by a mean factor of 18.1 in ωB97M-V, 19.8 in PBE0-D3(BJ) and 86.0 in r²SCAN-D4. As free-energy barriers, in ωB97M-V, 8 differences between them of over 0.2 eV (0.68 on average) were 29% off, and 100% had the right sign. So ωB97M-V missed our pass mark (tenfold, with differences under 50% off and 85% right in sign). No transition metal's rate was checked, nor the slowing at low pressure. These rates aren't in the simulation.", "Ir(EtCp)(CO)2": {"fastest_at_400_°C": "Ir(EtCp)(CO)2 → Ir(EtCp)(CO) + CO", "doubts": ["Some of these results are doubtful; see the notes after them."], "log10 of a ceiling on the calculated channels' forward rate per second at 200, 300 and 400 °C": {"ωB97M-V": [-11.0, -5.8, -2.2], "PBE0-D3(BJ)": [-13.9, -8.2, -4.2], "r²SCAN-D4": [-14.0, -8.2, -4.2], "ωB97M(2)": [-13.7, -8.0, -4.0], "CCSD(T)": [-12.3, -6.9, -3.1]}, "notes_on_the_results": {"doubts": ["The fastest channel, Ir(EtCp)(CO)2 → Ir(EtCp)(CO) + CO, needs a change of spin, so its real rate may be lower by many powers of ten."]}}, "NH3": {"fastest_at_400_°C": "NH3 → NH2 + H", "log10 of a ceiling on the calculated channels' forward rate per second at 200, 300 and 400 °C": {"ωB97M-V": [-38.2, -29.6, -23.6], "PBE0-D3(BJ)": [-36.8, -28.6, -22.7], "r²SCAN-D4": [-36.3, -28.1, -22.3], "ωB97M(2)": [-38.4, -29.8, -23.8], "CCSD(T)": [-37.9, -29.4, -23.5]}}}}, "simulated_growth": {"about": "Simulated every 25 °C. Growth is the metal's atoms a nm² in the last cycle, and counts from 0.15. It's unlimited, as in chemical vapour deposition, if it's over 30 or if a dose of the precursor by itself still deposits over a quarter as much after 200 to 1,900 s of it, on the shared steps, which lack any traps or routes that this cycle's add. That deposit may then still be changing, by tenfold or more. What one reactant deposits otherwise is named at about that share, and etching is a net loss of the metal. Such rates assume an endless supply of gas. Self-limited growth needn't be saturated, since the cycle may clear the residues that stop a reactant by itself. A window is where growth is self-limited, the metal's share of the deposit is within 9 at.% of the film's, the precursor doesn't go on depositing with its residues, and no foreign solid is named. One is named only if it's favoured at the end of every dose (in unlimited growth, of the precursor's), among the elements and the incomplete set of compounds, nearly all binary, that were calculated. The face also has to hold over one atom a nm² of each of its foreign elements, even if only in whole ligands, so a solid may be favoured within a window too. Of several, the one that gains most for each of its atoms is named, though another may be more stable. Wherever growth passed those tests as self-limited, up to five cycles were also run with the precursor's dose 100 times as long, and likewise with that of any co-reactant with Al or Zn. The precursor's part of a deposit is its metal, and that co-reactant's is all the rest. Unless that part was then under 4.5 atoms a nm², or under 7.5 times the usual growth, whole runs followed with the dose 10 and 100 times as long, and one that swings gives its mean. A rise from one length to the next is steep if each usual dose's length adds over 0.15 atoms a nm², and over a quarter of the usual growth. Growth doesn't count as self-limited where that part passes 45 atoms a nm² (80 for the precursor on a metal, with a co-reactant of Si or B, or with one of Al or Zn where the precursor alone deposits under 0.15) with or after a steep rise, even if it then levels off. Where the hundredfold dose gave under 45, but over 13.5 and over 22.5 times the usual growth, a dose 1,000 times as long was run too, which counts only if its own rise is steep. All those runs start from the clean face, which a longer dose can poison sooner, so a rise can be missed. The amounts are given up to 400 °C, and not for the further runs. All four functionals put every checked deposition from a halide, a carbonyl or RuO4 too far uphill, by about half of its enthalpy's mean size, so a lack of growth, or etching, may be false even where they agree.", "doubt": "At 600 to 650 °C in r²SCAN+rVV10 the deposit rises in step with the precursor's dose, though the precursor alone deposits almost nothing. That run has only the shared steps, and may crowd the precursor's own O, N or Si differently, so either result may be false. As the precursor lands, a ligand already lets go of much of its hold on the metal, so its binding includes that, and its first barriers aren't those of the whole molecule. Whether a search finds such a form is partly chance, and can make similar precursors' binding differ by over 2 eV. The precursor's carbon has no sink in the model's main runs, so any that stays shuts the face, and limits the growth by assumption. A lack of deposition by the precursor alone, or a window's upper end, is therefore no sign that it's stable. In the other limit, if its carbon can also become graphite with no barrier, which may be too easy, the precursor alone first goes on depositing at 225 °C in rev-vdW-DF2. Only bare C atoms and chains become graphite, so any other fragments can jam the face, and delay that by over 100 K. Growth counts as self-limited at 275 to 500 °C in rev-vdW-DF2; 325 to 350 °C in optB88-vdW, though it's unlimited at a lower temperature. Only thresholds tell the two apart, so it may still rise in step with the dose. Whether rev-vdW-DF2 has a window rests on which adsorbates are assumed to crowd each other.", "rev-vdW-DF2": {"outcomes": {"50 °C": "no growth of Ir", "75 to 200 °C": "no growth of Ir, with solid C favoured", "225 to 250 °C": "unlimited growth, with solid C favoured", "275 to 375 °C": "self-limited growth, with solid C favoured", "400 to 500 °C": "self-limited growth", "525 to 575 °C": "growth; the deposit rises steeply with a longer dose of Ir(EtCp)(CO)2, to several layers", "600 to 650 °C": "unlimited growth, with solid C favoured"}, "°C": [100, 150, 200, 250, 300, 350, 400], "Ir in a cycle": [0, 0, 0.04, 0.74, 0.96, 0.7, 24], "Ir from the precursor alone, with no sink for its carbon": [0, 0.0062, 0.027, 0.28, 0.052, 0, 0], "Ir from the precursor alone, if its residues can form solids, and its carbon graphite, with no barrier": [0, 0.0062, 0.029, 0.74, 1.4, 2.1, 43], "atoms a nm² in a cycle with longer doses of Ir(EtCp)(CO)2": {"275 °C, where a longer dose's amounts are still changing": {"times as long": [1, 10, 100], "Ir": [1.3, 3.3, 1.7]}, "300 °C, where a longer dose's amounts are still changing": {"times as long": [1, 10, 100], "Ir": [0.96, 1.3, 1.2]}, "325 °C, where a longer dose's amounts are still changing": {"times as long": [1, 10, 100], "Ir": [0.64, 0.96, 0]}}, "still_changing_in_the_last_cycle": "250 to 350 °C", "C left in broken ligands by its first dose": [13, 20, 20, 20, 20, 20, 21], "at_200_°C_where_the_cycles_give_no_growth": {"left_on_each_nm2": {"N*": 6.3, "CCHCHC(C)CHC*": 2.9}, "most_limiting_step": "Ir(cyclo[C(CHCH3)CHCHCHCH])* → Ir* + cyclo[C(CHCH3)CHCHCHCH]*, in the dose and purge of Ir(EtCp)(CO)2. Made ten times faster both ways, it raises the growth a few cycles later from 0.04 to 0.16, the most of 15 tried that pile up no residue. Over the last 20 of 200 more cycles the mean growth is 0.045 with that haste, and 0.029 without. It makes a bare adatom, which real growth may not need."}}, "r²SCAN+rVV10": {"outcomes": {"50 to 75 °C": "no growth of Ir", "100 to 350 °C": "no growth of Ir, with solid C favoured", "375 °C": "self-limited growth, with solid C favoured", "400 to 525 °C": "self-limited growth", "550 to 650 °C": "growth; the deposit rises steeply with a longer dose of Ir(EtCp)(CO)2, to several layers"}, "°C": [100, 150, 200, 250, 300, 350, 400], "Ir in a cycle": [0, 0, 0, 0.028, 0.057, 0.0095, 15], "Ir from the precursor alone, with no sink for its carbon": [0.0088, 0, 0, 0.018, 0.029, 0.014, 0], "Ir from the precursor alone, if its residues can form solids, and its carbon graphite, with no barrier": [0.0088, 0, 0, 0.03, 0.16, 8.4, 0.91], "still_changing_in_the_last_cycle": "275 to 325 °C", "earlier_cycles_that_did_grow_where_the_last_doesn't,_if_ten_or_more": {"275 °C": 25, "300 °C": 38, "325 °C": 29, "350 °C": 10}, "C left in broken ligands by its first dose": [13, 15, 20, 20, 20, 20, 21], "at_350_°C_where_the_cycles_give_no_growth": {"left_on_each_nm2": {"N*": 5.9, "CCHCHC*": 3.2, "CCHCHCCHC*": 0.99}, "most_limiting_step": "Ir(EtCp)(CO)2* → Ir(EtCp)(CO)* + CO*, in the dose and purge of Ir(EtCp)(CO)2. Its barrier on the bare face is 0.17 eV. Made ten times faster both ways, it raises the growth a few cycles later from 0.0093 to 0.072, the most of 18 tried that pile up no residue. Over the last 20 of 200 more cycles the mean growth is 0.015 with that haste, and 0.0065 without."}}, "optB88-vdW": {"outcomes": {"50 °C": "no growth of Ir", "75 to 175 °C": "no growth of Ir, with solid C favoured", "200 to 300 °C": "unlimited growth, with solid C favoured", "375 to 650 °C": "unlimited growth, with solid C favoured"}, "°C": [100, 150, 200, 250, 300, 350, 400], "Ir in a cycle": [0.039, 0.059, 0.48, 6.3, 11, 7.3, 260], "Ir from the precursor alone, with no sink for its carbon": [0.026, 0.037, 0.37, 3.9, 9.9, 0, 0], "Ir from the precursor alone, if its residues can form solids, and its carbon graphite, with no barrier": [0.026, 0.037, 0.37, 4.9, 18, 210, 350], "atoms a nm² in a cycle with longer doses of Ir(EtCp)(CO)2": {"325 °C, where a longer dose's amounts are still changing": {"times as long": [1, 10, 100], "Ir": [9.7, 22, 29]}, "350 °C, where a longer dose's amounts are still changing": {"times as long": [1, 10, 100], "Ir": [7.3, 22, 51]}}, "still_changing_in_the_last_cycle": "75 to 150, 225 and 275 to 350 °C", "earlier_cycles_that_did_grow_where_the_last_doesn't,_if_ten_or_more": {"100 °C": 33, "125 °C": 34, "150 °C": 28, "175 °C": 37}, "C left in broken ligands by its first dose": [11, 17, 19, 19, 19, 20, 21], "at_175_°C_where_the_cycles_give_no_growth": {"left_on_each_nm2": {"N*": 6.0, "CCHCHC(C)CHC*": 2.8}, "most_limiting_step": "None was confirmed. Making Ir(cyclo[C(CHCH3)CHCHCHCH])(CO)2* → Ir(CO)2* + cyclo[C(CHCH3)CHCHCHCH]* ten times faster both ways raises the growth a few cycles later from 0.12 to 1, the most of 16 tried that pile up no residue, but that gain fades. Over the last 20 of 200 more cycles the mean growth is 0.12 with that haste, and 0.1 without. No other step was followed so long."}}, "RPBE": {"outcomes": {"50 to 100 °C": "no growth of Ir", "125 to 275 °C": "no growth of Ir, with solid C favoured", "300 to 650 °C": "unlimited growth, with solid C favoured"}, "°C": [100, 150, 200, 250, 300, 350, 400], "Ir in a cycle": [0, 0, 0, 0.0054, 0.24, 2.0, 5.5], "Ir from the precursor alone, with no sink for its carbon": [0, 0, 0, 0, 0.078, 1.1, 4.4], "Ir from the precursor alone, if its residues can form solids, and its carbon graphite, with no barrier": [0, 0, 0, 0, 0.078, 1.1, 6.2], "C left in broken ligands by its first dose": [0, 0.056, 0.37, 1.6, 5.1, 6.5, 1.2], "at_275_°C_where_the_cycles_give_no_growth": {"left_on_each_nm2": {"N*": 3.9, "Ir(EtCp)*": 1.5, "Ir(cyclo[C(CHCH3)CHCHCHCH])*": 0.85}, "most_limiting_step": "Ir(cyclo[C(CHCH3)CHCHCHCH])* → Ir* + cyclo[C(CHCH3)CHCHCHCH]*, in the dose and purge of NH3. Made ten times faster both ways, it raises the growth a few cycles later from 0.047 to 0.27, the most of 10 tried that pile up no residue. Over the last 20 of 200 more cycles the mean growth is 0.26 with that haste, and 0.05 without. It makes a bare adatom, which real growth may not need."}}, "rev-vdW-DF2, if every adsorbate crowds every other": {"50 to 75 °C": "no growth of Ir", "100 °C": "unlimited growth", "125 to 175 °C": "unlimited growth, with solid C favoured", "200 °C": "no growth of Ir, with solid C favoured", "225 to 300 °C": "unlimited growth, with solid C favoured", "325 to 375 °C": "self-limited growth, with solid C favoured", "400 to 450 °C": "no growth of Ir, with solid C favoured", "475 to 650 °C": "unlimited growth, with solid C favoured"}}, "one_simulated_cycle": {"about": "Cycle 3 of rev-vdW-DF2's simulation at 400 °C, on each nm². Only the largest amounts are given.", "doses": [{"dose": "Ir(EtCp)(CO)2", "gases_given_off_less_taken_up": {"CO(g)": 47, "Ir(EtCp)(CO)2(g)": -24, "cyclo[C(CHCH3)CHCHCHCH](g)": 20, "H2(g)": 19, "C2H2(g)": 0.14, "N2(g)": 0.12, "HCN(g)": 0.025}, "left_after_its_purge": {"N*": 4.1, "CCHCHCCHC*": 2.3, "CCHCHC(C)CHC*": 1.0}}, {"dose": "NH3", "gases_given_off_less_taken_up": {"H2(g)": 50, "NH3(g)": -37, "HCN(g)": 21, "N2(g)": 7.7, "C2H2(g)": 0.008}, "left_after_its_purge": {"N*": 4.4}}]}, "simulated_window_up_to_400_°C": {"rev-vdW-DF2": "400 °C", "r²SCAN+rVV10": "400 °C", "optB88-vdW": "none", "RPBE": "none", "agreement": "The functionals disagree on whether there is one.", "rev-vdW-DF2, if every adsorbate crowds every other": "none", "what the precursor's own deposition leaves of each window if its carbon can also become graphite with no barrier": {"rev-vdW-DF2": "none", "r²SCAN+rVV10": "400 °C"}, "caveat": "Within rev-vdW-DF2's window, a long dose of the precursor by itself favours solid C. It might go on decomposing on that solid, which the model can't show, so a real window may end far lower.", "solids_within_a_cycle": "At 400 °C rev-vdW-DF2 favours solid C after Ir(EtCp)(CO)2, by 0.99 eV an atom. The model keeps such atoms on top, for another dose to remove, so a real film may be less pure, or that solid.", "self-limited growth, without the window's other conditions": {"rev-vdW-DF2": "275 to 400 °C", "r²SCAN+rVV10": "375 to 400 °C", "optB88-vdW": "325 to 350 °C", "RPBE": "none"}}}